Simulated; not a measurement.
{"formula": "Rb2PtTeS", "space_group": "Imm2", "property": "effective masses", "method": {"name": "r²SCAN+rVV10 without spin–orbit coupling or phonons, as the bare bands' conductivity masses, averaged over each edge's carriers at 300 K", "program": "The DFT code and BoltzTraP2 26.3.1", "known_error": "In our tests against HSE06 with spin–orbit coupling, r²SCAN's mean masses were 8% off for the electrons of 12 semiconductors and 13% off for the holes of nine, which were mostly too light."}, "notes": ["A carrier's mass is the harmonic mean over directions.", "The distance to the next band is the least at one k-point, among the states within 0.1 eV of the edge.", "Spin–orbit coupling on its heavy atoms can change the masses markedly.", "Coordinates of k are in the reciprocal axes of the conventional cell.", "The remaining notes are on the crystal's structure and ground state.", "The gap in r²SCAN+rVV10 is typically 20 to 30% too narrow, by our tests.", "With spin–orbit coupling a gap in r²SCAN+rVV10 is usually too narrow, so it needn't be nearer the real one than the gap without."], "values": {"electron_mass_mₑ": 0.64, "electron_masses_by_direction_mₑ": {"along a": 0.34, "along c": 0.63, "along b": 6.2}, "electron_density_of_states_mass_mₑ": 2.3, "effective_density_of_conduction_states_at_300_K_per_cm3": 8.8e+19, "conduction_bottom_at": "near k = (0.26, 0.04, 0.52)", "distance_to_the_next_conduction_band_eV": 1.92, "hole_mass_mₑ": 1.1, "hole_masses_by_direction_mₑ": {"along a": 0.44, "along c": 2.2, "along b": 20}, "hole_density_of_states_mass_mₑ": 3.5, "effective_density_of_valence_states_at_300_K_per_cm3": 1.7e+20, "valence_top_at": "near k = (0.48, 0, 0)", "distance_to_the_next_valence_band_eV": 0.38}, "structure": {"cell": {"a": 3.804, "b": 10.296, "c": 7.684}, "sites": [["Rb", "4d", 0, 0.1927, 0], ["Pt", "2a", 0, 0, 0.4509], ["Te", "2b", 0, 0.5, 0.184], ["S", "2b", 0, 0.5, 0.7564]], "relaxed_in": "r²SCAN+rVV10", "starting_structure": "a calculated one from the Open Quantum Materials Database"}, "ground_state": {"method": "r²SCAN+rVV10", "program": "dft", "energy_above_hull_meV_per_atom": 42, "magnetic_order": "none"}, "run_times": {"this_property": ["r²SCAN+rVV10 single point with band energies, 3 runs (5 atoms, 72 k-points): from 9 s (bands at 2 k-points) to 20 s (bands at 138 k-points) on 4 vCPUs (Intel Xeon), summing to 48 s.", "r²SCAN+rVV10 single point with band energies, 4 runs (5 atoms, 72 k-points): from 8 s (bands at 249 k-points) to 14 s (bands at 320 k-points) on 16 vCPUs (Intel Xeon), summing to 43 s.", "BoltzTraP2, band interpolation and Boltzmann transport (5 atoms, 3 bands, 700 irreducible k-points): 49 s on 4 vCPUs (AMD EPYC).", "Together these used 18 vCPU-minutes."]}}